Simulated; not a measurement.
{"formula": "C18H20B2F6MnN12Sb", "space_group": "P-1", "property": "Mössbauer parameters", "of": {"nucleus": "121Sb"}, "method": {"name": "r²SCAN+rVV10", "program": "dft", "known_error": "In our tests its isomer shifts missed 16 measured ones by 0.5 mm/s on average, and its quadrupole couplings missed 83 measured ones of various elements, three of them Sb's, by 10% in the median."}, "notes": ["The parameters are for atoms at rest. Velocities are for the γ ray of 37.13 keV. The coupling is eQVzz, for the ground level's tabulated quadrupole moment Q of −543 mb (Stone, IAEA, INDC(NDS)-0833, 2021).", "The hyperfine field rests on the calculated magnetic order, leaves out its orbital and dipolar parts, and isn't given as a value. At Sb in Pd₂MnSb it was 15% too large (Phys. Rev. C 13, OSTI 7362589).", "The isomer shift is against InSb, from the density at the nucleus by a straight line that is fitted to the measured shifts of 16 sites. In our tests that line put InSb itself at +0.47 mm/s, and not at zero. How well it ranks similar crystals hasn't been tested.", "Spin–orbit coupling is left out, which can move the gradients at and beside Sb. In our tests it moved some heavy elements' by next to nothing, and Bi's in Bi₂Se₃ by over half.", "The gradients are those of the magnetic state, whose order, uneven filling of the orbitals or slight distortion can give a site a gradient or an asymmetry that the structure's symmetry forbids.", "Where the asymmetry is near 1, the signs and Vzz's axis say little.", "The remaining notes are on the crystal's structure and ground state.", "Without a U, the gap in r²SCAN+rVV10 of a compound with moments on an open d shell can be several times too narrow.", "r²SCAN+rVV10 can choose the wrong magnetic order, or give one to a crystal that really has none."], "caution": "The crystal's structure or ground state is in some doubt; see the notes after the results.", "structure": {"cell": {"a": 7.385, "b": 8.658, "c": 9.874, "alpha": 99.71, "beta": 91.84, "gamma": 107.48}, "sites": [["Mn", "1a", 0, 0, 0], ["Sb", "1g", 0, 0.5, 0.5], ["B", "2i", 0.1395, 0.9076, 0.2664], ["C", "2i", 0.1498, 0.7108, 0.9141], ["C", "2i", 0.1966, 0.1326, 0.641], ["C", "2i", 0.2222, 0.6063, 0.9761], ["C", "2i", 0.2233, 0.6599, 0.1168], ["C", "2i", 0.3231, 0.2968, 0.1508], ["C", "2i", 0.3343, 0.0774, 0.8203], ["C", "2i", 0.3686, 0.1213, 0.692], ["C", "2i", 0.3996, 0.2, 0.3287], ["C", "2i", 0.4472, 0.3396, 0.2695], ["N", "2i", 0.0703, 0.0975, 0.7343], ["N", "2i", 0.1099, 0.8206, 0.0112], ["N", "2i", 0.1533, 0.0632, 0.8453], ["N", "2i", 0.1567, 0.7893, 0.1358], ["N", "2i", 0.2074, 0.142, 0.1393], ["N", "2i", 0.2554, 0.0831, 0.2494], ["H", "2i", 0.1226, 0.7125, 0.8066], ["H", "2i", 0.1554, 0.1651, 0.5465], ["H", "2i", 0.1929, 0.8733, 0.3696], ["H", "2i", 0.2623, 0.5039, 0.9231], ["H", "2i", 0.2639, 0.6151, 0.2049], ["H", "2i", 0.3108, 0.3663, 0.0723], ["H", "2i", 0.4289, 0.0559, 0.8955], ["H", "2i", 0.461, 0.1768, 0.4206], ["H", "2i", 0.4426, 0.5458, 0.6923], ["H", "2i", 0.5005, 0.1435, 0.6439], ["F", "2i", -0.0016, 0.2917, 0.4005], ["F", "2i", 0.0995, 0.4515, 0.6613], ["F", "2i", 0.251, 0.5963, 0.4532]], "relaxed_in": "r²SCAN+rVV10", "starting_structure": "a measured one from the Crystallography Open Database"}, "values": {"sites": {"Sb": {"isomer_shift_mm_per_s": 9.91, "quadrupole_coupling_mm_per_s": -0.19, "Vzz_1e21_V_per_m2": 0.44, "asymmetry": 0.93, "Vzz_axis": "at 79° to its shortest bond (to F)", "contact_hyperfine_field_T": null}}}, "ground_state": {"method": "r²SCAN+rVV10", "program": "dft", "energy_above_hull_meV_per_atom": 276, "magnetic_order": "ferromagnetic", "kind_of_order_is_decided_in_this_method": false}, "notes_on_the_results": {"notes": ["At Sb the calculation gives a contact hyperfine field of zero.", "By Löwdin's projections, Sb's valence shell holds 0.88 s and 1.46 p electrons, of which the p orbital along the axis of Vzz holds 0.49 electrons, and the two across it 0.49 each on average. These counts move charge from anions to cations, so they compare only between sites with like neighbours, and to about 0.03 electron. In our tests an imbalance of under 0.2 electron followed the gradient poorly. In a few test crystals an s electron was worth about −19 mm/s of shift, and a p electron +1.", "The remaining notes are on the crystal's structure and ground state.", "Its volume ends 5% smaller than in the measured structure from which it began. The calculation leaves out thermal and zero-point expansion.", "The magnetic order is undecided, since the lowest states are too close to rank with confidence. The spins lie 7.4 Å or more apart and hardly couple, so they would be paramagnetic at all but the lowest temperatures.", "The gap depends on the order: in r²SCAN+rVV10 and on the same k-points, another state, with opposed spins and no net moment, has a gap that is 0.09 eV wider."]}, "run_times": {"this_property": ["r²SCAN+rVV10 single point with electric field gradients (60 atoms, 80 k-points, spin-polarised): 1.7 min on 16 vCPUs (AMD EPYC).", "r²SCAN+rVV10 single point (60 atoms, 80 k-points, spin-polarised): 3.8 min on 16 vCPUs (Intel Xeon).", "Together these used 89 vCPU-minutes."]}}